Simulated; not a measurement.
{"formula": "Cs2AgCeI6", "space_group": "Fm-3m", "property": "effective masses", "method": {"name": "r²SCAN+U without spin–orbit coupling or phonons, as the bare bands' conductivity masses, averaged over each edge's carriers at 300 K", "program": "The DFT code and BoltzTraP2 26.3.1", "known_error": "Our tests don't cover masses that fail their checks, or that are from a gap under 0.1 eV."}, "notes": ["Values are capped at 50 mₑ. A heavier mass is only rough, and the interpolation's noise can make it far too light.", "These masses can depend strongly on the U, and with the same U two codes differed by a quarter in one of our tests. Real carriers in such a crystal may hop as small polarons, which are left out.", "The remaining notes are on the crystal's structure and ground state.", "In our tests on UO₂, CeO₂ and CeF₃, the gap in r²SCAN+U was about 1 to 3 eV too narrow (against the measured gaps in Chen and Kaltsoyannis, J. Phys. Chem. C 126, 11426, 2022; Lukens et al., Chemical Science, 2023; and Itoh et al., Journal of Luminescence, 2009).", "r²SCAN+U can choose the wrong magnetic order, or give one to a crystal that really has none."], "caution": "Some of these results are doubtful; see the notes after them.", "structure": {"cell": {"a": 12.291}, "sites": [["Cs", "8c", 0.25, 0.25, 0.25], ["Ag", "4a", 0, 0, 0], ["Ce", "4b", 0.5, 0.5, 0.5], ["I", "24e", 0.2459, 0, 0]], "relaxed_in": "r²SCAN+U (U = 1 eV on Ce)", "starting_structure": "a calculated one from the Materials Project"}, "values": {"electron_mass_mₑ": null, "hole_mass_mₑ": null}, "ground_state": {"method": "r²SCAN+U", "program": "dft", "energy_above_hull_meV_per_atom": 18, "magnetic_order": "ferromagnetic", "kind_of_order_is_decided_in_this_method": false}, "notes_on_the_results": {"notes": ["Carrier masses, by BoltzTraP2 on the DFT code's bands in r²SCAN+U without spin–orbit coupling, whose gap is 2.03 eV. They are averaged over the carriers in all of a band edge's valleys at 300 K, with one relaxation time. The figures in these notes are only a guide, and aren't given as values.", "Electrons, whose edge lies at L: 14.3 mₑ in all directions. Their density-of-states mass, that of one band with both spins which would hold as many carriers as all their valleys do, is 9.95 mₑ. At the edge's own wavevector, the next band of its spin lies 0.15 eV higher. Among the states within 0.1 eV of the edge, that vertical distance falls to zero. The other spin's edge lies about 0.90 eV higher.", "Holes, whose edge lies at W: over 850 mₑ in all directions. Their band comes within 0.02 eV of that edge at L, where the gap counts as direct. Their density-of-states mass, that of one band with both spins which would hold as many carriers as all their valleys do, is 19.4 mₑ. At the edge's own wavevector, the next band of its spin lies 0.57 eV lower. Among the states within 0.1 eV of the edge, that vertical distance falls to about 0.33 eV. The other spin's edge lies about 0.28 eV lower.", "The interpolation failed our checks on a uniform k-mesh of 125 points, so these masses are from one of 6,859, with any finer points near the band edges.", "These masses aren't settled, since they fail our usual checks: the holes' interpolated slopes are too far from the calculated ones.", "The remaining notes are on the crystal's structure and ground state.", "The magnetic order is undecided, since the lowest states are too close to rank with confidence. The spins lie 8.7 Å or more apart and hardly couple, so they would be paramagnetic at all but the lowest temperatures."]}, "run_times": {"this_property": ["r²SCAN+U single point with band energies, 6 runs (10 atoms, 108 k-points, spin-polarised): from 62 s (bands at 2 k-points) to 2.4 min (bands at 10 k-points) on 4 vCPUs (Intel Xeon), summing to 9.2 min.", "r²SCAN+U single point with band energies, 43 runs (10 atoms, 108 k-points, spin-polarised): from 15 s (bands at 20 k-points) to 6.5 min (bands at 704 k-points) on 16 vCPUs, summing to 90 min.", "BoltzTraP2, band interpolation and Boltzmann transport, 3 runs (10 atoms, 8 bands): from 4 s (91 irreducible k-points) to 61 s (831 irreducible k-points) on 4 vCPUs (AMD EPYC), summing to 70 s.", "BoltzTraP2, band interpolation and Boltzmann transport, 2 runs (10 atoms, 8 bands): 5.4 min (2,207 irreducible k-points) and 58 min (7,365 irreducible k-points) on 32 vCPUs (AMD EPYC).", "Together these used 59 vCPU-hours."]}}